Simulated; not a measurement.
{"material": "amorphous Si₅₄Y₂₆Mg₂₀ oxide", "family": "silicate glasses and oxynitrides", "design": {"base": "Si", "second": "Mg", "second_percent": 20, "third": "Y", "third_percent": 26, "fourth": null, "fourth_percent": 0, "nitrogen": 0}, "nominal_atomic_percent": {"Mg": 7.49, "O": 62.55, "Si": 20.22, "Y": 9.74}, "method": "One cell of this glass, which learned potentials quenched from the melt and DFT then relaxed. One cell's values scatter about the glass's. Springs kept the hot anions from pairing. So fast a quench leaves more disorder than a real glass has, and the composition may really crystallise or unmix. VASP then calculated the cells in r²SCAN+rVV10 at one k-point, without spin. A cell counts as relaxed if no force is over 0.15 eV/Å. A learned potential proposes how the ions follow a strain or a field, and directions in which it slides are pinned. That can leave one cell's modulus a fifth too high. The moduli are Voigt's averages, an upper bound. Neighbours are counted within 1.32 times the cation's usual distance to its three nearest anions, and their means are over the cations. The mean bond length averages each kind of bond's median. The formation energy is from the elements' crystals and molecules, whose runs had their own cutoff and k-meshes, with no correction. The electrons' responses are plain r²SCAN's. The spectrum is of independent electrons on a finer mesh, with the empty bands raised by HSE06's shift. Tauc's line is fitted where α is 30,000 to 200,000 per cm, and no gap is given where it ends well below the cells' lowest transitions. The index is at 633 nm, from ε∞ in a finite field, with that spectrum's dispersion.", "check_against_measurements": {"summary": "Against measurements on dense films and bulk glasses of oxides and oxynitrides, this method's mean error, and its root-mean-square error in a change, were: density 1% low and 5% (45 cases); Young's modulus 18% low and 21% (29 cases); index 1% high and 3% (34 cases); dielectric constant κ 3% low and 37% (76 cases); Tauc gap 13% low and 23% (31 cases, and 1 with no value). Over amorphous materials of all sorts, they were 1% high and 2% for 50 bond lengths, and 1% high and 13% for 53 coordination numbers. No formation energy or thermal conductivity was compared.", "properties": {"density": {"bar": "met", "least_change_taken_as_resolved": "12%"}, "Young's modulus": {"bar": "missed, with an error in a change of 21% (23% among films), against a bar of 11% and 64% for predicting no change", "least_change_taken_as_resolved": "26%"}, "refractive index": {"bar": "missed, with an error in a change of 4.1% among films, against a bar of 3.5% and 19% for predicting no change", "least_change_taken_as_resolved": "7%"}, "dielectric constant κ": {"bar": "missed, with an error in a change of 37% (45% among films), against a bar of 15% and 90% for predicting no change", "least_change_taken_as_resolved": "57%"}, "Tauc gap": {"bar": "missed, with an error in a change of 23%, against a bar of 9% and 39% for predicting no change", "least_change_taken_as_resolved": "26%"}, "mean bond length": {"bar": "missed, with an error in a change of 2.7% among films, against a bar of 2% and 22% for predicting no change", "least_change_taken_as_resolved": "4%"}, "mean coordination number": {"bar": "missed, with an error in a change of 13% (15% among films), against a bar of 10% and 69% for predicting no change", "least_change_taken_as_resolved": "17%"}}}, "atoms_in_the_cell": {"Mg": 7, "O": 64, "Si": 21, "Y": 10}, "density_g_per_cm3": 3.308, "youngs_modulus_gpa": 87.624, "mean_coordination": 4.763, "mean_bond_length_angstrom": 1.945, "formation_energy_ev_per_atom": -3.22, "static_dielectric_constant": 8.892, "refractive_index": 1.661, "tauc_gap_ev": 6.351, "bulk_modulus_gpa": 53.336, "shear_modulus_gpa": 35.73, "electronic_dielectric_constant": 2.713, "hse06_gap_between_levels_at_gamma_ev": 5.632, "failures": [], "structure_from_the_learned_potential": {"cubic_cell_side_angstrom": 11.053, "positions_angstrom": {"Mg": [[3.647, 10.984, 4.578], [7.411, 4.977, 5.391], [10.615, 0.27, 7.359], [5.268, 4.724, 3.316], [5.956, 1.989, 6.253], [5.608, 9.471, 6.295], [0.48, 9.698, 4.964]], "O": [[0.211, 7.772, 9.28], [4.916, 2.746, 7.685], [8.687, 0.582, 6.751], [6.04, 5.727, 10.048], [1.549, 5.248, 4.591], [10.093, 9.384, 6.332], [10.371, 5.998, 0.762], [10.326, 9.657, 3.405], [7.527, 3.008, 5.775], [9.644, 8.376, 0.829], [1.468, 9.555, 10.455], [4.523, 0.732, 2.433], [3.146, 3.579, 5.868], [5.1, 9.577, 4.431], [6.617, 8.575, 10.416], [7.475, 3.759, 0.284], [9.755, 1.824, 3.729], [5.937, 3.009, 2.685], [5.502, 7.552, 7.001], [10.339, 3.347, 0.979], [1.232, 10.016, 7.901], [4.87, 1.5, 4.757], [3.414, 7.905, 10.923], [8.08, 9.774, 2.225], [3.643, 7.752, 3.132], [6.069, 0.337, 0.295], [8.87, 1.136, 0.629], [2.445, 3.429, 8.402], [10.106, 10.288, 9.338], [7.814, 9.468, 7.969], [5.12, 5.097, 1.251], [3.351, 3.926, 3.219], [7.119, 0.949, 3.374], [10.757, 4.45, 9.712], [8.941, 7.448, 3.264], [7.528, 5.152, 3.447], [5.512, 5.485, 5.253], [0.224, 0.526, 5.457], [1.301, 8.089, 2.03], [2.967, 0.895, 8.602], [6.07, 0.24, 7.256], [3.652, 9.529, 8.891], [7.552, 0.713, 9.27], [8.811, 6.708, 9.806], [8.583, 7.283, 7.119], [8.653, 2.958, 8.239], [1.578, 4.978, 0.535], [7.583, 9.258, 5.465], [4.235, 5.269, 7.589], [1.243, 2.661, 4.235], [8.953, 4.908, 6.569], [7.737, 6.574, 1.181], [0.876, 6.41, 6.884], [4.971, 3.221, 10.586], [2.211, 9.978, 3.767], [10.322, 2.795, 6.105], [6.165, 7.339, 3.024], [3.645, 10.625, 0.237], [2.188, 2.245, 10.734], [5.217, 9.302, 1.807], [3.286, 6.863, 5.777], [3.512, 10.383, 6.435], [1.28, 7.832, 4.628], [0.395, 1.633, 8.767]], "Si": [[6.042, 4.401, 11.035], [9.351, 8.836, 2.455], [3.677, 3.751, 7.4], [2.335, 3.84, 4.479], [4.926, 10.799, 1.214], [9.09, 6.888, 0.292], [5.651, 1.592, 3.35], [8.632, 8.796, 6.61], [3.093, 9.4, 10.408], [10.933, 1.984, 4.828], [2.134, 8.439, 3.322], [1.886, 2.087, 9.167], [2.823, 10.485, 7.84], [7.649, 6.601, 2.83], [7.604, 0.051, 7.799], [0.005, 4.554, 0.243], [0.355, 9.377, 9.214], [1.705, 6.54, 5.561], [4.662, 6.297, 6.386], [8.867, 3.283, 6.7], [5.063, 8.542, 3.265]], "Y": [[10.227, 5.983, 8.058], [8.342, 2.611, 2.068], [5.345, 1.389, 9.422], [8.687, 10.935, 4.388], [3.247, 3.568, 0.995], [8.111, 10.318, 11.021], [1.255, 7.222, 0.19], [9.617, 2.325, 9.995], [5.447, 7.269, 0.554], [6.966, 7.311, 8.72]]}}, "structure_relaxed_by_dft": {"cubic_cell_side_angstrom": 11.029, "positions_angstrom": {"Mg": [[3.604, 10.981, 4.58], [7.404, 4.986, 5.366], [10.596, 0.292, 7.361], [5.278, 4.728, 3.318], [5.928, 2.009, 6.235], [5.561, 9.459, 6.289], [0.491, 9.678, 4.954]], "O": [[0.216, 7.711, 9.253], [4.884, 2.751, 7.674], [8.677, 0.608, 6.726], [6.047, 5.709, 10.023], [1.535, 5.245, 4.533], [10.057, 9.382, 6.299], [10.352, 5.964, 0.795], [10.315, 9.645, 3.394], [7.514, 3.01, 5.746], [9.645, 8.345, 0.81], [1.441, 9.516, 10.431], [4.501, 0.774, 2.395], [3.127, 3.603, 5.861], [5.075, 9.583, 4.423], [6.613, 8.557, 10.398], [7.519, 3.759, 0.273], [9.757, 1.761, 3.748], [5.943, 3.016, 2.68], [5.474, 7.554, 6.998], [10.319, 3.321, 1.049], [1.208, 9.975, 7.889], [4.845, 1.508, 4.742], [3.411, 7.887, 10.912], [8.068, 9.729, 2.208], [3.643, 7.734, 3.102], [6.037, 0.319, 0.252], [8.807, 1.142, 0.648], [2.393, 3.437, 8.379], [10.048, 10.222, 9.318], [7.792, 9.466, 7.947], [5.146, 5.088, 1.252], [3.377, 3.915, 3.219], [7.085, 0.925, 3.36], [10.77, 4.425, 9.752], [8.954, 7.42, 3.251], [7.503, 5.138, 3.429], [5.502, 5.471, 5.266], [0.336, 0.52, 5.496], [1.29, 8.056, 1.998], [2.911, 0.908, 8.553], [6.051, 0.254, 7.234], [3.641, 9.542, 8.89], [7.547, 0.766, 9.234], [8.796, 6.654, 9.781], [8.565, 7.258, 7.129], [8.657, 3.076, 8.204], [1.599, 4.936, 0.611], [7.544, 9.217, 5.454], [4.203, 5.279, 7.6], [1.263, 2.646, 4.214], [9.01, 4.913, 6.43], [7.724, 6.564, 1.175], [0.849, 6.38, 6.842], [5.006, 3.196, 10.572], [2.214, 9.963, 3.721], [10.331, 2.759, 6.1], [6.166, 7.337, 3.031], [3.593, 10.605, 0.268], [2.203, 2.24, 10.711], [5.216, 9.301, 1.805], [3.267, 6.844, 5.752], [3.491, 10.345, 6.42], [1.28, 7.828, 4.598], [0.338, 1.64, 8.785]], "Si": [[6.068, 4.389, 11.015], [9.361, 8.807, 2.433], [3.643, 3.76, 7.398], [2.335, 3.841, 4.458], [4.904, 10.784, 1.201], [9.084, 6.853, 0.288], [5.628, 1.599, 3.336], [8.609, 8.767, 6.599], [3.066, 9.381, 10.402], [10.951, 1.942, 4.83], [2.131, 8.423, 3.282], [1.84, 2.092, 9.154], [2.791, 10.463, 7.822], [7.645, 6.594, 2.823], [7.592, 0.071, 7.775], [0.027, 4.516, 0.313], [0.329, 9.323, 9.195], [1.685, 6.527, 5.522], [4.638, 6.295, 6.386], [8.876, 3.296, 6.642], [5.058, 8.539, 3.262]], "Y": [[10.203, 5.907, 8.039], [8.341, 2.609, 2.112], [5.301, 1.368, 9.385], [8.638, 10.875, 4.355], [3.281, 3.519, 1.014], [8.104, 10.297, 10.977], [1.272, 7.156, 0.172], [9.505, 2.389, 10.013], [5.439, 7.255, 0.563], [6.949, 7.289, 8.711]]}}, "run_times": ["melt and quench on the learned potential PET-MAD-S 1.6 (with VASP's single points, to correct its pressure), 6 runs (99 to 104 atoms): 5,531 to 14,059 s each on 4 vCPUs (AMD EPYC).", "r²SCAN+rVV10 relaxation in VASP, 6 runs (99 to 104 atoms): 441 to 706 s each on 16 vCPUs (AMD EPYC, Intel Xeon).", "r²SCAN response to a field in VASP, 4 runs (99 to 104 atoms): 1,438 to 1,823 s each on 16 vCPUs (AMD EPYC).", "r²SCAN+rVV10 force constants in VASP, 4 runs (99 to 104 atoms): 490 to 1,297 s each on 16 vCPUs (AMD EPYC, Intel Xeon).", "r²SCAN+rVV10 elastic constants in VASP, 6 runs (99 to 104 atoms): 788 to 1,191 s each on 16 vCPUs (AMD EPYC, Intel Xeon).", "HSE06 levels in VASP, 4 runs (99 to 104 atoms): 170 to 286 s each on 16 vCPUs (AMD EPYC).", "r²SCAN optical spectrum in VASP, 4 runs (99 to 104 atoms): 495 to 800 s each on 16 vCPUs (AMD EPYC)."]}